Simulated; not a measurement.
{"formula": "Pd3PtAu2", "space_group": "P4/mmm", "property": "Bader charges", "method": {"name": "r²SCAN, with Bader's analysis of the density", "program": "our DFT code", "known_error": "In our tests on over 100 crystals, our DFT code's and VASP's mean charges of an element differed by 0.01 e in the median, and by about 0.3 e at most, in perchlorates, where our DFT code's match a calculation with all the electrons."}, "notes": ["A Bader charge is not an oxidation state: in a salt it's usually smaller, and in an alloy it also counts how the atoms share the space.", "Our own script averages the atoms' charges, and gives any maximum of the density on a bond between two like atoms of a non-metal or metalloid to those atoms.", "Electrons between the atoms, as in an electride, count as an atom's unless the density has a maximum there.", "The values leave out spin–orbit coupling.", "The remaining notes are on the crystal's structure and ground state.", "The magnetic orders were compared without spin–orbit coupling, which is strong on Pt, and can change which is lowest."], "caution": "The crystal's structure or ground state is in some doubt; see the notes after the results.", "values": {"mean_charges_e": {"Pd": 0.1, "Pt": -0.12, "Au": -0.09}, "mean_basin_volumes_Å3": {"Pd": 14.7, "Pt": 16.4, "Au": 17.1}}, "structure": {"cell": {"a": 2.818, "c": 11.944}, "sites": [["Pd", "1a", 0, 0, 0], ["Pd", "2g", 0, 0, 0.34], ["Pt", "1d", 0.5, 0.5, 0.5], ["Au", "2h", 0.5, 0.5, 0.1694]], "relaxed_in": "r²SCAN", "starting_structure": "a calculated one from the Alexandria database"}, "ground_state": {"method": "r²SCAN", "program": "our DFT code", "energy_above_hull_meV_per_atom": 22, "magnetic_order": "ferromagnetic", "kind_of_order_is_decided_in_this_method": false}, "notes_on_the_results": {"notes": ["The remaining notes are on the crystal's structure and ground state.", "The magnetic order is undecided, since the lowest states are too close to rank with confidence. DFT often gives a metal weak moments that the real one lacks, so this one's may not be real.", "Spin–orbit coupling takes the ground state's density of states at the Fermi level from 0.73 to 0.89 per eV per atom. So large a change may come from a sharp peak, and is then unreliable.", "Spin–orbit coupling takes the ground state's largest spin moment from 0.37 to 0.24 μB."]}, "run_times": {"this_property": ["Our DFT code, r²SCAN single point with Bader charges (6 atoms, 1,296 k-points, spin-polarised): 59 s on 4 vCPUs (AMD EPYC)."]}}